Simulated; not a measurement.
{"formula": "RbMgAlCl6", "space_group": "P-31c", "property": "refractive index and optical absorption", "method": {"name": "r²SCAN+rVV10 by independent particles, moved to HSE06's gap, without excitons, local fields, phonons or spin–orbit coupling", "program": "dft", "known_error": "In our tests on 54 crystals with direct gaps over 1.2 eV, it missed the refractive index measured below the gap by 3% on average, while Abbe numbers were about a quarter too high, and absorption near the edge was often only half the measured."}, "notes": ["The onsets rest on HSE06's gap, which is too narrow in such halides, and leave out excitons, which lower a real edge and so take back part of that error. In our tests on five, that gap lay from 1.5 eV under the measured edge of absorption to 0.3 above it.", "The remaining notes are on the crystal's structure and ground state.", "The gap of a halide in r²SCAN+rVV10 is typically 25 to 35% too narrow, by our tests."], "values": {"refractive_index_at_long_wavelengths": 1.63, "electronic_permittivity": 2.67, "refractive_index_at_589_nm": 1.65, "birefringence_at_long_wavelengths": 0.004, "birefringence_at_589_nm": 0.004, "abbe_number": 52, "onset_of_direct_absorption_at_1_per_μm_eV": 6.62, "onset_above_band_gap_eV": 0.09, "onset_of_direct_absorption_at_10_per_μm_eV": 7.16, "direct_absorption_at_589_nm_per_μm": 0, "efficiency_of_an_ideal_solar_cell_0.5_μm_thick_by_direct_absorption_percent": 0.0}, "structure": {"cell": {"a": 6.262, "c": 14.526}, "sites": [["Rb", "2b", 0, 0, 0], ["Mg", "2c", "1/3", "2/3", 0.25], ["Al", "2d", "2/3", "1/3", 0.25], ["Cl", "12i", 0.0187, 0.3758, 0.6567]], "relaxed_in": "r²SCAN+rVV10", "starting_structure": "a calculated one from the Alexandria database"}, "ground_state": {"method": "r²SCAN+rVV10", "program": "dft", "energy_above_hull_meV_per_atom": 53, "magnetic_order": "none"}, "notes_on_the_results": {"notes": ["Every transition is moved up by 0.72 eV, which makes the least direct gap 6.59 eV, as in HSE06. The band gap in HSE06 is 6.53 eV, and without phonons nothing is absorbed between the two.", "The transition across r²SCAN+rVV10's least direct gap, at Γ, is allowed: its Kane energy 2|p|²/m is 4.01 eV, as a mean over polarisations (6.0 across c and 0.00 along c). That is summed over the 6 transitions within about 0.03 eV of the lowest.", "Some polarisation reaches 1 per μm at 6.61 eV, and at 6.85 eV all of them do, a spread of 0.24 eV. By axis, it is first reached at 6.61 eV across c and 6.85 eV along c.", "Up to 14 eV, the mean ε₂, smoothed by 0.1 eV, has peaks of 5.9 at 10.1 eV and 5.4 at 10.9 eV."]}, "run_times": {"this_property": ["HSE06 single point with band energies (18 atoms, 12 k-points, bands at 3 k-points): 32 s on 16 vCPUs (Intel Xeon).", "r²SCAN+rVV10 single point with independent-particle optics (18 atoms, 48 k-points, 160 bands, k·p interpolation between the k-points): 2.2 min on 4 vCPUs (Intel Xeon).", "r²SCAN+rVV10 single point with independent-particle optics (18 atoms, 48 k-points, 1 k-point for the optics, 55 empty bands): 56 s on 4 vCPUs (Intel Xeon).", "Together these used 21 vCPU-minutes."]}}